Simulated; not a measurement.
{"formula": "SnP2S6", "space_group": "R3", "property": "the gap in a hybrid made for molecules, with unscreened exchange at long range", "method": {"name": "a long-range corrected hybrid, starting from the crystal as relaxed in r²SCAN+rVV10", "program": "dft", "settings": {"hybrid": "CAM-B3LYP"}, "run_in": "CAM-B3LYP", "as_run": ["The DFT code calculated the crystal as relaxed in r²SCAN+rVV10, with no atom moved, in CAM-B3LYP, which has 19% exact exchange at short range and 65% at long range, with parameters fitted to molecules."], "in_general": "CAM-B3LYP (Yanai et al., 2004) and LC-ωPBE (Vydrov and Scuseria, 2006) lack a crystal's screening. Spin–orbit coupling and zero-point motion are left out. Allowing for those, in our tests CAM-B3LYP's gaps were 1 to 3 eV too wide in semiconductors and main-group oxides, and LC-ωPBE's 4 to 5, reaching 5 and 7 with partly filled d shells. CAM-B3LYP was within about 1 eV in alkali halides and alkaline-earth fluorides. The DFT code gives the levels and the moments. Our own scripts find the band edges, taking levels between the k-mesh's points from a like hybrid of shorter range."}, "notes": ["The DFT code calculated the crystal as relaxed in r²SCAN+rVV10, with no atom moved, in CAM-B3LYP, which has 19% exact exchange at short range and 65% at long range, with parameters fitted to molecules."], "values": {"band_gap_by_CAM-B3LYP_in_eV": 4.79}, "structure": {"cell": {"a": 6.017, "c": 19.484}, "sites": [["Sn", "3a", 0, 0, 0], ["P", "3a", 0, 0, 0.2757], ["P", "3a", 0, 0, 0.3896], ["S", "9b", 0.0122, 0.3393, 0.0845], ["S", "9b", 0.0132, 0.676, 0.9148]], "relaxed_in": "r²SCAN+rVV10", "starting_structure": "a calculated one from the Materials Project"}, "notes_on_the_results": {"notes": ["Band gap (CAM-B3LYP): 4.79 eV, indirect, from a point near k = (0.68, −0.34, 0.25) to Γ. The least direct gap is 5.08 eV, at a point near k = (0.66, −0.35, 0.21). r²SCAN+rVV10's own gap is 1.56 eV, and its least direct gap is 1.73 eV. Here k is in the reciprocal axes of the conventional cell."]}, "run_times": {"this_calculation": ["CAM-B3LYP single point (9 atoms, 4×4×4 k-mesh): 21 s on 16 vCPUs (AMD EPYC).", "The DFT code, double-range-separated hybrid single point with band energies (9 atoms, 4×4×4 k-mesh, bands at 4 k-points): 37 s on 16 vCPUs (AMD EPYC).", "Together these used 15 vCPU-minutes."]}}